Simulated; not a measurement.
{"formula": "MgFe3B4", "space_group": "Cmcm", "property": "electric field gradients and quadrupole couplings", "method": {"name": "r²SCAN", "program": "dft", "known_error": "In our tests on 74 crystals, none a known magnet or with a U, 83 quadrupole couplings lay typically 10% from the measured ones, but small ones can be far off, and in four salts with nearly degenerate d orbitals Fe's Mössbauer splittings were mostly 1.6 to 3 times too large."}, "notes": ["The gradients are for atoms at rest. Vzz is the tensor's principal value of largest size. A coupling is the size of eQVzz/h, for the isotope's tabulated quadrupole moment Q (Stone, IAEA, INDC(NDS)-0833, 2021). A site's number counts its element's sites in the structure's order.", "The remaining notes are on the crystal's structure and ground state.", "r²SCAN puts the magnetic metals Cr, Fe and Co too low in energy beside many of their compounds, so one that has been made can seem unstable, most of all where that element is among its competing phases.", "r²SCAN can give a metal moments that are too large, or that the real one lacks, and can choose the wrong order."], "caution": "Some of these results are doubtful; see the notes after them.", "values": {"sites": {"Mg": {"Vzz_1e21_V_per_m2": 1.32, "asymmetry": 0.02, "isotope": "25Mg", "quadrupole_coupling_size_MHz": 6.37, "highest_NQR_line_MHz": 1.91}, "Fe1": {"Vzz_1e21_V_per_m2": -6.73, "asymmetry": 0.17}, "Fe2": {"Vzz_1e21_V_per_m2": -3.64, "asymmetry": 0.66}, "B1": {"Vzz_1e21_V_per_m2": 0.49, "asymmetry": 0.93, "Vzz_axis": "along b", "isotope": "11B", "quadrupole_coupling_size_MHz": 0.484, "highest_NQR_line_MHz": 0.274}, "B2": {"Vzz_1e21_V_per_m2": -0.84, "asymmetry": 0.18, "Vzz_axis": "along b", "isotope": "11B", "quadrupole_coupling_size_MHz": 0.82, "highest_NQR_line_MHz": 0.412}, "B3": {"Vzz_1e21_V_per_m2": -0.95, "asymmetry": 0.46, "Vzz_axis": "towards a neighbouring Fe", "isotope": "11B", "quadrupole_coupling_size_MHz": 0.933, "highest_NQR_line_MHz": 0.482}}}, "structure": {"cell": {"a": 2.832, "b": 10.991, "c": 9.019}, "sites": [["Mg", "4a", 0, 0, 0], ["Fe", "4c", 0, 0.4918, 0.25], ["Fe", "8f", 0, 0.2927, 0.6083], ["B", "4c", 0, 0.1309, 0.25], ["B", "4c", 0, 0.8567, 0.25], ["B", "8f", 0, 0.3404, 0.1148]], "relaxed_in": "r²SCAN", "starting_structure": "a guess, made by putting other elements into another crystal's structure, and relaxing or resizing it with learned potentials"}, "ground_state": {"method": "r²SCAN", "program": "dft", "energy_above_hull_meV_per_atom": 155, "magnetic_order": "ferrimagnetic", "kind_of_order_is_decided_in_this_method": false}, "notes_on_the_results": {"notes": ["By Löwdin's projections, B1's p orbital along the axis of Vzz holds 0.85 electrons, and the two across it 0.98 each on average; B2's p orbital along the axis of Vzz holds 1.02 electrons, and the two across it 0.82 each on average; B3's p orbital along the axis of Vzz holds 1.00 electrons, and the two across it 0.84 each on average. These counts move charge from anions to cations, so they compare only between sites with like neighbours, and to about 0.03 electron. In our tests an imbalance of under 0.2 electron followed the gradient poorly.", "At Mg, Fe1 and Fe2, a coarser mesh of k-points may change the gradient by up to a quarter, or by 0.04 × 10²¹ V/m² where it is small.", "The gradients are those of the magnetic state, whose order, uneven filling of the orbitals or slight distortion can give a site a gradient or an asymmetry that the structure's symmetry forbids. Where it makes a site's atoms differ, the largest is given. Vzz runs from +0.41 to +0.49 at B1, from −0.84 to −0.69 at B2, from −0.95 to −0.80 at B3 and from −6.73 to −4.10 at Fe1. An NQR line leaves out the hyperfine field of that order, which would split it.", "Where the asymmetry is near 1, Vzz's sign and axis say little.", "The remaining notes are on the crystal's structure and ground state.", "The magnetic order is undecided, since the lowest states are too close to rank with confidence.", "In its magnetic order, a distortion shifts atoms by up to 0.04 Å, which is averaged out in the structure that is given."]}, "run_times": {"this_property": ["r²SCAN single point with electric field gradients, 2 runs (16 atoms, spin-polarised): 1.7 min (1,701 k-points) and 2.3 min (648 k-points) on 16 vCPUs.", "r²SCAN single point (16 atoms, 648 k-points, spin-polarised): 2.4 min on 16 vCPUs (Intel Xeon).", "Together these used 1.7 vCPU-hours."]}}